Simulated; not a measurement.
{"formula": "Ag2PbMnF8", "space_group": "P2/m", "property": "relaxed structure and formation energy", "method": {"name": "r²SCAN+U (U = 1.7 eV on Mn)", "program": "dft", "known_error": "On oxides and halides with a U in our tests, it missed measured formation enthalpies by 0.03 eV per atom and volumes by 1% on average. Its competing phases and elements may have used any of our builds. Put on one zero, their energies agreed within 0.13 meV per atom in nine of ten, but about one magnetic run in fifty ended in another state."}, "notes": ["The values with spin–orbit coupling rest on a further run, with no atom moved and the spins started along c. All the others leave it out. In our tests on four compounds of Pb, formation energies lay 0.12 eV per atom below measured enthalpies on average without the coupling, and 0.03 below with it.", "The hull is built from a list of measured and predicted phases of these elements, in the same method. Most of those were relaxed by a learned potential and then loosely by DFT, which in a few left the potential's cell as it was.", "The energies of the metals with a U, and of O₂, F₂ and Cl₂, each have a shift that is fitted to measured formation enthalpies.", "In our tests on fluorides of Cr and Co, the method favoured the metal's higher valence by about 0.2 eV per metal atom, which bears on the energy above the hull.", "A label such as F1 counts that element's sites, in the structure's order.", "The formation energy is relative to fcc Ag, fcc Pb, Mn's fitted energy and F₂'s fitted energy.", "Our list of phases has no other structure of this formula, so none was compared.", "Its gap is called direct or indirect in the zone of the magnetic cell, which is twice as large as the crystal's primitive cell and folds its bands.", "In our tests on five chlorides and bromides, the gap in r²SCAN with a U was up to 1.5 eV too narrow. We have tested no fluoride, whose gap may be several eV too narrow.", "r²SCAN+U can choose the wrong magnetic order, or give one to a crystal that really has none."], "structure": {"cell": {"a": 4.392, "b": 7.304, "c": 5.489, "beta": 95.32}, "sites": [["Ag", "2i", 0, 0.2604, 0], ["Pb", "1g", 0.5, 0, 0.5], ["Mn", "1h", 0.5, 0.5, 0.5], ["F", "2m", 0.0001, 0, 0.7445], ["F", "2n", 0.1535, 0.5, 0.2938], ["F", "4o", 0.3697, 0.3158, 0.6931]], "relaxed_in": "r²SCAN+U (U = 1.7 eV on Mn)", "before_relaxation": {"source": "a calculated one from the Alexandria database", "space_group": "P-1", "cell": {"a": 4.847, "b": 5.4, "c": 7.328, "alpha": 86.41, "beta": 89.58, "gamma": 89.09}, "sites": [["Ag", "2i", 0.4756, 0.4851, 0.2629], ["Pb", "1a", 0, 0, 0], ["Mn", "1b", 0, 0, 0.5], ["F", "2i", 0.1658, 0.7979, 0.7132], ["F", "2i", 0.1687, 0.7996, 0.3018], ["F", "2i", 0.2918, 0.2249, 0.4913], ["F", "2i", 0.3771, 0.2759, 0.9764]]}}, "values": {"formation_energy_eV_per_atom": -2.098, "energy_above_hull_meV_per_atom": 46, "band_gap_eV": 0.99, "gap_is_direct": false, "least_direct_gap_eV": 1.08, "density_g_per_cm3": 5.96, "volume_Å3_per_atom": 14.61, "magnetic_order": "antiferromagnetic", "kind_of_order_is_decided_in_this_method": true, "net_moment_μB_per_formula_unit": 0.0, "formation_energy_with_spin_orbit_eV_per_atom": -2.064, "band_gap_with_spin_orbit_eV": 0.95, "dimensions_of_bonding": 3, "is_polar": false, "nearest_neighbours_Å": {"Mn–F": 1.81, "Ag–F": 2.36, "Pb–F": 2.47}, "neighbours": {"Ag": "6 F (2 at 2.36, 2 at 2.43 and 2 at 2.48 Å)", "Pb": "8 F (2 at 2.47, 4 at 2.62 and 2 at 2.68 Å)", "Mn": "6 F (2 at 1.81 and 4 at 1.84 Å) [MnF₆ octahedron, angles 86 to 94°]", "F1": "2 Ag at 2.36 Å and 2 Pb at 2.47 and 2.68 Å", "F2": "1 Mn at 1.81 Å and 2 Ag at 2.43 Å", "F3": "1 Mn at 1.84 Å, 1 Ag at 2.48 Å and 1 Pb at 2.62 Å"}, "shortest_distances_of_other_pairs_Å": {"Ag–Ag": 3.5, "Pb–Mn": 3.65, "Ag–Mn": 3.78, "Ag–Pb": 3.85}, "lowest_mixture_of_other_formulas": [{"formula": "Ag2MnF6", "space_group": "P4_2/mnm", "share_of_atoms": 0.75, "formation_energy_eV_per_atom": -2.002, "structure_is_from": "OQMD"}, {"formula": "PbF2", "space_group": "Fm-3m", "share_of_atoms": 0.25, "formation_energy_eV_per_atom": -2.571, "structure_is_from": "the Materials Project"}], "energy_above_that_mixture_meV_per_atom": 46}, "notes_on_the_results": {"notes": ["DFT reaches this structure both by itself and after a learned potential has taken the relaxation's first steps. No distortion of lower symmetry was looked for, except any that an order of spins or orbitals brings, so the crystal may be unstable against one.", "The crystal's relaxation began in space group P-1 with 12 atoms in the primitive cell, and ended within 0.03 Å of the higher symmetry of space group P2/m.", "Through its 6 F, Ag shares edges with 2 Ag and 2 Pb, and corners with 2 Pb and 4 Mn. Through its 8 F, Pb shares edges with 4 Ag, 2 Pb and 2 Mn, and corners with 4 Ag. Through its 6 F, Mn shares edges with 2 Pb, and corners with 8 Ag.", "Occupations of the d shells' natural orbitals, out of 1 for each spin, with U = 1.7 eV on Mn: Mn, majority 0.99 × 3, 0.44, 0.43 and minority 0.29, 0.27, 0.13, 0.12 × 2."]}, "run_times": {"relaxation_and_ground_state": ["The learned potential PET-OMat, first guess at the structure, which DFT may not use (12 atoms): 15 s on 4 vCPUs (Intel Xeon).", "r²SCAN+U single point, 10 runs (12 atoms): from 20 s (72 k-points, light settings) to 47 s (60 k-points, spin-polarised) on 4 vCPUs (Intel Xeon), summing to 5.5 min.", "r²SCAN+U single point, 15 runs (spin-polarised): from 8 s (12 atoms, 96 k-points, light settings) to 29 s (24 atoms, 48 k-points, light settings) on 16 vCPUs, summing to 4.5 min.", "r²SCAN+U search for the lowest filling of the orbitals, 2 runs (12 atoms, 18 k-points, spin-polarised, light settings): 23 to 25 s each on 4 vCPUs (Intel Xeon).", "r²SCAN+U relaxation, 9 runs (spin-polarised): from 5 s (12 atoms, 48 k-points, 2 steps) to 88 s (12 atoms, 210 k-points, 16 steps) on 16 vCPUs, summing to 7.3 min.", "r²SCAN+U single point with band energies, 4 runs (24 atoms, spin-polarised): from 25 s (24 k-points, bands at 14 k-points) to 90 s (120 k-points, bands at 45 k-points) on 16 vCPUs (Intel Xeon), summing to 4.5 min.", "r²SCAN+U+SOC single point with band energies (24 atoms, 24 k-points, bands at 14 k-points): 89 s on 16 vCPUs (Intel Xeon).", "Together these used 5.2 vCPU-hours."]}}